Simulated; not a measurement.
{"formula": "ScPtB4", "space_group": "Pbam", "property": "relaxed structure and formation energy", "method": {"name": "r²SCAN", "program": "dft", "known_error": "On alloys and other crystals with few anions or none in our tests, it missed measured formation enthalpies by 0.05 eV per atom and volumes by 1.5% on average. Its competing phases and elements may have used any of our builds. Put on one zero, their energies agreed within 0.13 meV per atom in nine of ten, but about one magnetic run in fifty ended in another state."}, "notes": ["The values with spin–orbit coupling rest on a further run, with no atom moved. All the others leave it out.", "The hull is built from a list of measured and predicted phases of these elements, in the same method. Most of those were relaxed by a learned potential and then loosely by DFT, which in a few left the potential's cell as it was.", "In our tests the cohesive energies of 22 transition metals missed by 0.4 eV per atom on average, and a compound carries its elements' errors in proportion.", "The states at the Fermi level are averaged over about 0.1 eV.", "A label such as B1 counts that element's sites, in the structure's order.", "The formation energy is relative to hcp Sc (ferromagnetic in r²SCAN, unlike the real metal; the moments lower that metal by about 40 meV per Sc atom), fcc Pt and α-rhombohedral B.", "Our list of phases has no other structure of this formula, so none was compared."], "values": {"formation_energy_eV_per_atom": -0.479, "energy_above_hull_meV_per_atom": 95, "cohesive_energy_eV_per_atom": 6.22, "band_gap_eV": 0.0, "states_at_fermi_level_per_eV_per_atom": 0.28, "unenhanced_sommerfeld_coefficient_mJ_per_K2_per_mol_of_atoms": 0.66, "density_g_per_cm3": 7.93, "volume_Å3_per_atom": 9.89, "magnetic_order": "none", "formation_energy_with_spin_orbit_eV_per_atom": -0.477, "band_gap_with_spin_orbit_eV": 0.0, "states_at_fermi_level_with_spin_orbit_per_eV_per_atom": 0.28, "dimensions_of_bonding": 3, "is_polar": false, "nearest_neighbours_Å": {"B–B": 1.66, "Pt–B": 2.22, "Sc–B": 2.55}, "neighbours": {"Sc": "14 B at 2.55 to 2.88 Å, 4 Pt at 2.88 to 3.19 Å and 3 Sc (2 at 3.48 and 1 at 3.54 Å)", "Pt": "10 B at 2.22 to 2.47 Å, 4 Sc at 2.88 to 3.19 Å and 1 Pt at 2.92 Å", "B1": "2 B at 1.66 and 1.72 Å (134° apart), 2 Pt at 2.25 Å and 4 Sc (2 at 2.70 and 2 at 2.78 Å)", "B2": "3 B (1 at 1.72, 1 at 1.75 and 1 at 1.80 Å), 4 Pt (2 at 2.41 and 2 at 2.47 Å) and 2 Sc at 2.55 Å", "B3": "3 B (1 at 1.72, 1 at 1.75 and 1 at 1.76 Å), 2 Pt at 2.41 Å and 4 Sc (2 at 2.61 and 2 at 2.64 Å)", "B4": "2 B at 1.66 and 1.76 Å (138° apart), 2 Pt at 2.22 Å and 4 Sc (2 at 2.60 and 2 at 2.88 Å)"}, "lowest_mixture_of_other_formulas": [{"formula": "ScB12", "space_group": "Fm-3m", "share_of_atoms": 0.56, "formation_energy_eV_per_atom": -0.227, "structure_is_from": "the Materials Project"}, {"formula": "Sc4Pt12B", "space_group": "Im-3m", "share_of_atoms": 0.236, "formation_energy_eV_per_atom": -1.115, "structure_is_from": "our own calculations"}, {"formula": "ScB2", "space_group": "P6/mmm", "share_of_atoms": 0.204, "formation_energy_eV_per_atom": -0.903, "structure_is_from": "the Materials Project"}], "energy_above_that_mixture_meV_per_atom": 95}, "structure": {"cell": {"a": 5.974, "b": 11.43, "c": 3.476}, "sites": [["Sc", "4g", 0.124, 0.1404, 0], ["Pt", "4g", 0.1321, 0.3924, 0], ["B", "4h", 0.045, 0.6911, 0.5], ["B", "4h", 0.1212, 0.5464, 0.5], ["B", "4h", 0.1289, 0.9669, 0.5], ["B", "4h", 0.1878, 0.8162, 0.5]], "relaxed_in": "r²SCAN", "before_relaxation": {"source": "a calculated one from the Open Quantum Materials Database", "space_group": "Pbam", "cell": {"a": 5.975, "b": 11.452, "c": 3.485}, "sites": [["Sc", "4g", 0.1245, 0.14, 0], ["Pt", "4g", 0.132, 0.3923, 0], ["B", "4h", 0.0456, 0.6912, 0.5], ["B", "4h", 0.1214, 0.5462, 0.5], ["B", "4h", 0.1284, 0.9668, 0.5], ["B", "4h", 0.1869, 0.8163, 0.5]]}}, "notes_on_the_results": {"notes": ["DFT reaches this structure both by itself and after a learned potential has taken the relaxation's first steps. No distortion of lower symmetry was looked for, except any that an order of spins or orbitals brings, so the crystal may be unstable against one.", "No lower state came from starting with parallel or opposed spins."]}, "run_times": {"relaxation_and_ground_state": ["The learned potential PET-MAD, first guess at the structure, which DFT may not use (24 atoms): 16 s on 4 vCPUs (Intel Xeon).", "r²SCAN single point, 4 runs (24 atoms): from 29 s (144 k-points, light settings) to 36 s (48 k-points, spin-polarised) on 4 vCPUs (Intel Xeon), summing to 2.2 min.", "r²SCAN single point, 9 runs: from 8 s (24 atoms, 150 k-points, spin-polarised, light settings) to 57 s (48 atoms, 72 k-points, spin-polarised, light settings) on 16 vCPUs (Intel Xeon), summing to 3.0 min.", "r²SCAN relaxation, 2 runs (24 atoms): 16 s (64 k-points, 4 steps) and 28 s (160 k-points, 9 steps) on 16 vCPUs (Intel Xeon).", "r²SCAN single point with band energies (24 atoms, 210 k-points, bands at 179 k-points): 15 s on 16 vCPUs (Intel Xeon).", "r²SCAN single point with density of states (24 atoms, 135 k-points, 1,080-point k-mesh for the density of states): 17 s on 16 vCPUs (Intel Xeon).", "r²SCAN+SOC single point with density of states (24 atoms, 135 k-points, 1,080-point k-mesh for the density of states): 81 s on 16 vCPUs (Intel Xeon).", "Together these used 1.7 vCPU-hours."]}}